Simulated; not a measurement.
{"formula": "SrF2", "space_group": "Fm-3m", "property": "the optical frequencies, with the atoms that move in each", "method": {"name": "lattice dynamics at Γ, starting from the crystal as relaxed in AM05", "program": "VASP 6.6.1", "run_in": "AM05", "as_run": ["VASP calculated the vibrations at Γ from displacements in AM05, for the relaxed crystal."], "in_general": "The harmonic frequencies at the zone centre of the primitive cell are calculated in the ground state's own method and magnetic order, for a metal or an insulator. They leave out the longitudinal shift, anharmonicity and the rest of the zone, so they can't show that a crystal is stable. Against 15 or more crystals' measurements, r²SCAN's and HSE06's highest frequency was typically 2 or 3% off, more if soft. Our DFT code gives the force constants, or VASP the forces on displaced atoms, from which our own scripts take them. The scripts impose the crystal's symmetry and the acoustic sum rule, and find the modes."}, "notes": ["VASP calculated the vibrations at Γ from displacements in AM05, for the relaxed crystal."], "structure": {"cell": {"a": 5.795}, "sites": [["Sr", "4a", 0, 0, 0], ["F", "8c", 0.25, 0.25, 0.25]], "relaxed_in": "AM05", "starting_structure": "a measured one from the Crystallography Open Database"}, "values": {"lowest_optical_vibration_at_Γ_in_cm⁻¹": 201, "highest_vibration_at_Γ_without_the_longitudinal_shift_in_cm⁻¹": 275}, "notes_on_the_results": {"notes": ["Optical vibrations at Γ in cm⁻¹, each with the element that has the largest share of its kinetic energy: 201 (×3, 70% F), 275 (×3, 100% F). In a polar crystal these are the transverse frequencies.", "Each element's frequency in cm⁻¹, if one of its atoms moved in every primitive cell, all in step, with the other atoms held, as a root mean square over sites and directions: Sr 111 and F 228. The root mean square of all the frequencies at Γ, with the three acoustic ones as zero, is 197 cm⁻¹."]}, "run_times": {"this_calculation": ["VASP, AM05 forces in one displaced cell for Γ phonons, 2 runs (3 atoms, 6×6×6 k-mesh): 37 to 52 s each on 16 vCPUs (AMD EPYC)."]}}